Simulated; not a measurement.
{"formula": "SmAuAs2", "space_group": "Cmce", "property": "optical response and colour of a metal", "method": {"name": "r²SCAN", "program": "our DFT code", "known_error": "In our tests on 21 metals, its reflectance near 633 nm missed the measured one by 4 percentage points in the median, but by 19 to 28 in copper, TiN and AuAl₂, and in an earlier test by 38 in VN."}, "notes": ["The spectrum is that of independent particles, without local fields or spin–orbit coupling. The free electrons' damping isn't calculated, but taken as 0.1 eV. The transitions between bands are smeared by 0.1 eV, and their lifetimes, which would smooth peaks and dips, are left out.", "A reflectance is a flat surface's at normal incidence, and the colour is that of its mirror reflection in daylight. They and ε are means over polarisations. The film is free-standing and has that mean ε, and the sunlight is AM1.5G. The sphere is far smaller than the wavelength, and a value for a range is a mean over photon energy. The dip is the lowest clear local minimum from 390 to 750 nm, and its place is only rough.", "r²SCAN puts the filled d bands of Au too high, so any transitions from them begin too low, in a true metal by some tenths of an eV. The 4f electrons of Sm are held in the core, so every transition from or to them is missing.", "The lowest plasmon is taken as the first energy at which ε₁ rises through zero with an ε₂ under 2, or under 5 if that zero is sharp. The strongest peak of energy loss can lie far higher. Over 8 eV ε₁ often grazes zero, so the plasmon can be many eV wide, and another zero could have counted. Its energy hasn't been tested against measurement.", "The remaining notes are on the crystal's structure and ground state.", "Sm is calculated as trivalent, with its 4f electrons held in the core, so their moment and levels are left out. Its PAW file is pslibrary's, regenerated with an added f projector that was set by agreement with VASP.", "The ground state's values with spin–orbit coupling are our DFT code's without it, plus the changes that VASP finds in r²SCAN, since our DFT code can't add it with our PAW files that hold 4f electrons in the core."], "values": {"unscreened_plasma_energy_of_free_electrons_eV": 3.47, "least_unscreened_plasma_energy_over_polarisations_eV": 1.14, "polarisation_of_plasmon_and_onset": "along b", "lowest_plasmon_eV": 14.89, "interband_onset_eV": null, "reflectance_percent": {"450 nm": 47, "550 nm": 52, "633 nm": 50, "650 nm": 50}, "permittivity_at_633_nm": {"ε1": 10, "ε2": 20}, "dip_in_reflectance": {"wavelength_nm": 440, "reflectance_percent": 47}, "interband_ε2": {"0.5 eV": 13, "0.75 eV": 11, "1 eV": 13, "1.25 eV": 18, "1.5 eV": 22, "2 eV": 20, "3 eV": 17, "5 eV": 8.3}, "colour_CIELAB": {"L*": 77, "a*": -3, "b*": 4, "C*": 4}, "sunlight_absorbed_by_an_opaque_piece_percent": 48, "daylight_through_a_10_nm_film_percent": 21, "width_of_hyperbolic_range_eV": 0.53, "absorption_of_a_small_sphere_in_water_um2_per_um3": {"400 to 700 nm": 12, "700 to 1350 nm": 4.0}, "mean_interband_ε2_from_800_to_2500_nm": 15}, "structure": {"cell": {"a": 5.721, "b": 5.735, "c": 20.649}, "sites": [["Sm", "8f", 0, 0.2371, 0.1168], ["Au", "8e", 0.25, 0.4766, 0.25], ["As", "8d", 0.2791, 0, 0], ["As", "8f", 0, 0.2378, 0.3421]], "relaxed_in": "r²SCAN", "starting_structure": "a calculated one from the Materials Project"}, "ground_state": {"method": "r²SCAN", "program": "our DFT code", "energy_above_hull_meV_per_atom": 59, "magnetic_order_without_4f_moments": "none"}, "notes_on_the_results": {"notes": ["The free electrons' plasma energy is 3.47 eV (2.3 along a, 5.4 along b and 1.1 along c). The plasmon is given for light polarised along b, where the crystal conducts best. That polarisation's ε₁ first rises through zero at 1.24 eV, but with an ε₂ of 20 that is too damped to count as a plasmon. The lowest zero that is sharp, or has little loss, is the plasmon at 14.89 eV.", "Up to 8 eV, the mean ε₂ of the transitions between bands has local peaks of 22 at 1.6 eV and 22 at 2.2 eV. For light polarised along b, the ε₂ of the transitions between bands is already over 1 at 0.3 eV, the lowest energy that is looked at, so no onset is given. A clear window, in which it stays under 1 just above the plasmon, is looked for only where the plasmon lies under 5 eV.", "At 633 nm, depending on the polarisation, it reflects 49% along a, 50% along b and 51% along c, a contrast of 2 points.", "The absorption of a small sphere of it in water has no strong, clear peak between 0.5 and 5 eV, but rises to 60 μm² per μm³ by 5 eV. The sphere's plasmon needs ε₁ near −3.5 and a small ε₂.", "From 0.32 eV to 0.85 eV the crystal is hyperbolic: ε₁ is negative for one polarisation and positive for another, and in both larger in size than ε₂. The loss matters least at 0.52 eV, where ε is 0.58 + 16i along a, −87 + 39i along b and 21 + 6.2i along c. Its lower end is set by the positive ε₁, and just beyond it ε is 12 + 13i along c. Its upper end is set by the negative ε₁, and just beyond it ε is −20 + 20i along b."]}, "run_times": {"this_property": ["Our DFT code, r²SCAN single point with independent-particle optics (16 atoms, 256 k-points, 128-point k-mesh for the optics, 238 bands, k·p interpolation between the k-points): 2.0 min on 16 vCPUs (AMD EPYC)."]}}